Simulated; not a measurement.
{"formula": "Y4Sb2PS", "space_group": "P2/m", "property": "optical response and colour of a metal", "method": {"name": "r²SCAN+rVV10", "program": "dft", "known_error": "In our tests on 21 metals, its reflectance near 633 nm missed the measured one by 4 percentage points in the median, but by 19 to 28 in copper, TiN and AuAl₂, and in an earlier test by 38 in VN."}, "notes": ["The spectrum is that of independent particles, without local fields or spin–orbit coupling. The free electrons' damping isn't calculated, but taken as 0.1 eV. The transitions between bands are smeared by 0.1 eV, and their lifetimes, which would smooth peaks and dips, are left out.", "A reflectance is a flat surface's at normal incidence, and the colour is that of its mirror reflection in daylight. They and ε are means over polarisations. The film is free-standing and has that mean ε, and the sunlight is AM1.5G. The sphere is far smaller than the wavelength, and a value for a range is a mean over photon energy.", "The lowest plasmon is taken as the first energy at which ε₁ rises through zero with an ε₂ under 2, or under 5 if that zero is sharp. The strongest peak of energy loss can lie far higher."], "values": {"unscreened_plasma_energy_of_free_electrons_eV": 3.62, "least_unscreened_plasma_energy_over_polarisations_eV": 3.49, "polarisation_of_plasmon_and_onset": "none, as they are those of the mean ε", "lowest_plasmon_eV": 0.92, "interband_onset_eV": null, "width_of_clear_window_above_plasmon_eV": 0.0, "reflectance_percent": {"450 nm": 34, "550 nm": 32, "633 nm": 33, "650 nm": 34}, "permittivity_at_633_nm": {"ε1": 7.2, "ε2": 8.3}, "interband_ε2": {"0.5 eV": 1.5, "0.75 eV": 0.54, "1 eV": 3.2, "1.25 eV": 5.1, "1.5 eV": 6.6, "2 eV": 8.0, "3 eV": 11, "5 eV": 8.1}, "colour_CIELAB": {"L*": 63, "a*": 2, "b*": -3, "C*": 4}, "sunlight_absorbed_by_an_opaque_piece_percent": 63, "daylight_through_a_10_nm_film_percent": 45, "width_of_hyperbolic_range_eV": 0.0, "absorption_of_a_small_sphere_in_water_um2_per_um3": {"400 to 700 nm": 12, "700 to 1350 nm": 7.2}, "mean_interband_ε2_from_800_to_2500_nm": 3.3}, "structure": {"cell": {"a": 7.187, "b": 4.148, "c": 7.249, "beta": 109.2}, "sites": [["Y", "2m", 0.2391, 0, 0.728], ["Y", "2n", 0.2527, 0.5, 0.2698], ["Sb", "1a", 0, 0, 0], ["Sb", "1e", 0.5, 0.5, 0], ["P", "1f", 0, 0.5, 0.5], ["S", "1g", 0.5, 0, 0.5]], "relaxed_in": "r²SCAN+rVV10", "starting_structure": "a calculated one from the Alexandria database"}, "ground_state": {"method": "r²SCAN+rVV10", "program": "dft", "energy_above_hull_meV_per_atom": 56, "magnetic_order": "none"}, "notes_on_the_results": {"notes": ["The free electrons' plasma energy is 3.62 eV (3.7 along b, 3.7 along a and 3.5 perpendicular to the ab plane). With the transitions between bands, the lowest plasmon lies at 0.92 eV, where the mean ε₁ rises through zero and ε₂, with the free electrons' part, is 3.6. With such a loss a zero counts only if its width is under a fifth of its energy, and this one's width is 0.18 eV, which depends on the assumed damping.", "Up to 8 eV, the mean ε₂ of the transitions between bands has a local peak of 11 at 3.1 eV. It is already over 1 at 0.3 eV, the lowest energy that is looked at, so no onset is given. But it falls under 1 higher up. Counting only energies below 5 eV, it stays there longest from 0.56 eV, and that stretch ends at 0.85 eV. It is over 1 at the plasmon, so no clear window, in which it would stay under 1, opens there.", "At 633 nm, depending on the polarisation, the reflectance runs from 31 to 37%, a contrast of 6 points.", "Between 0.5 and 5 eV, a small sphere of it in water absorbs with its most prominent peak at 0.85 eV, where its cross-section for each volume is 30 μm² per μm³ and ε is −3.5 + 2.4i for the polarisation that absorbs most. By 5 eV that cross-section has risen further, to 44. The sphere's plasmon needs ε₁ near −3.5 and a small ε₂.", "From 5.65 eV to 6.46 eV, ε₁ is negative for one polarisation and positive for another. But to count as hyperbolic it has to be larger in size than ε₂ in both, and no such range is 0.05 eV wide. Within that stretch it comes nearest at 6.02 eV, where ε is −0.31 + 6.9i nearly perpendicular to the ab plane and 0.32 + 7.5i along b."]}, "run_times": {"this_property": ["r²SCAN+rVV10 single point with independent-particle optics (8 atoms, 288 k-points, 72-point k-mesh for the optics, 121 bands, k·p interpolation between the k-points): 26 s on 16 vCPUs (AMD EPYC)."]}}